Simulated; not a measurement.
{"formula": "Cs3Ta2S11", "space_group": "P2_1/c", "property": "band gap", "method": {"name": "HSE06, without phonons or spin–orbit coupling, but for the values that name the coupling", "program": "dft", "known_error": "In our tests on 150 semiconductors to which it gave 1 to 4 eV, HSE06 missed the measured gap by 0.3 eV on average, and was up to about 1 eV too narrow in ionic ones."}, "notes": ["The change that spin–orbit coupling makes to the gap is from HSE06 made self-consistent with it.", "Coordinates of k are in the reciprocal axes of the conventional cell."], "values": {"band_gap_eV": 2.66, "gap_type": "indirect, but nearly direct", "valence_top_at": "Γ", "conduction_bottom_at": "zone-boundary point k = (0.5, 0, 0)", "least_direct_gap_eV": 2.68, "least_direct_gap_at": "zone-boundary point k = (0.5, 0, 0)", "band_gap_with_spin_orbit_eV": 2.65, "least_direct_gap_with_spin_orbit_eV": 2.67}, "structure": {"cell": {"a": 12.031, "b": 8.124, "c": 19.533, "beta": 103.65}, "sites": [["Cs", "4e", 0.0075, 0.1788, 0.3374], ["Cs", "4e", 0.229, 0.1846, 0.1212], ["Cs", "4e", 0.4598, 0.1505, 0.3562], ["Ta", "4e", 0.1952, 0.7264, 0.9953], ["Ta", "4e", 0.2892, 0.6369, 0.3437], ["S", "4e", 0.0019, 0.124, 0.5138], ["S", "4e", 0.0816, 0.5203, 0.4566], ["S", "4e", 0.1077, 0.7279, 0.8446], ["S", "4e", 0.2069, 0.613, 0.784], ["S", "4e", 0.2288, 0.0734, 0.7714], ["S", "4e", 0.2532, 0.0518, 0.4712], ["S", "4e", 0.2532, 0.7452, 0.6114], ["S", "4e", 0.2537, 0.5023, 0.4543], ["S", "4e", 0.3686, 0.6351, 0.9619], ["S", "4e", 0.4734, 0.7077, 0.3191], ["S", "4e", 0.4834, 0.5658, 0.4094]], "relaxed_in": "r²SCAN+rVV10", "starting_structure": "a measured one from the Crystallography Open Database"}, "ground_state": {"method": "r²SCAN+rVV10", "program": "dft", "energy_above_hull_meV_per_atom": 0, "band_gap_eV": 1.89, "band_gap_with_spin_orbit_eV": 1.88, "magnetic_order": "none"}, "notes_on_the_results": {"notes": ["At their nearest, the two edges' k-points lie 0.27 Å⁻¹ apart."]}, "run_times": {"this_property": ["HSE06 single point with band energies, 2 runs (64 atoms, 4 k-points): 87 s (bands at 2 k-points) and 2.5 min (bands at 6 k-points) on 32 vCPUs (Intel Xeon).", "HSE06+SOC single point with band energies (64 atoms, 4 k-points, bands at 2 k-points): 16 min on 32 vCPUs (Intel Xeon).", "Together these used 11 vCPU-hours."]}}